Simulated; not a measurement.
{"property": "hyperfine couplings of a paramagnetic defect, as ESR and ENDOR would see them", "host": "zinc-blende GaAs", "formula": "GaAs", "defect": "Cu on a site of Ga next to a vacancy of As", "symbol": "Cu_Ga–v_As", "charge": 0, "spin_S": "1/2", "method": "HSE06 in the plane-wave PAW program VASP 6.6.1 (a patched build), in a supercell at a fixed spin. The starting structure and the spin came from an earlier search over sites, shapes and spins, in r²SCAN and HSE06 in our DFT code.", "no_result": "Its calculation didn't finish. So it has no couplings here, which says nothing of the real defect's.", "run_times": ["an HSE06 relaxation and hyperfine couplings in VASP, with no result as it passed its time limit: 60,004 s on 32 vCPUs (Intel Xeon)."]}